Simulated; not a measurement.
{"formula": "TcRu3", "space_group": "P6_3/mmc", "property": "optical response and colour of a metal", "method": {"name": "r²SCAN", "program": "dft", "known_error": "In our tests on 21 metals, its reflectance near 633 nm missed the measured one by 4 percentage points in the median, but by 19 to 28 in copper, TiN and AuAl₂, and in an earlier test by 38 in VN."}, "notes": ["The spectrum is that of independent particles, without local fields or spin–orbit coupling. The free electrons' damping isn't calculated, but taken as 0.1 eV. The transitions between bands are smeared by 0.1 eV, and their lifetimes, which would smooth peaks and dips, are left out.", "A reflectance is a flat surface's at normal incidence, and the colour is that of its mirror reflection in daylight. They and ε are means over polarisations. The film is free-standing and has that mean ε, and the sunlight is AM1.5G. The sphere is far smaller than the wavelength, and a value for a range is a mean over photon energy.", "The lowest plasmon is taken as the first energy at which ε₁ rises through zero with an ε₂ under 2, or under 5 if that zero is sharp. The strongest peak of energy loss can lie far higher. Over 8 eV ε₁ often grazes zero, so the plasmon can be many eV wide, and another zero could have counted. Its energy hasn't been tested against measurement."], "values": {"unscreened_plasma_energy_of_free_electrons_eV": 6.48, "least_unscreened_plasma_energy_over_polarisations_eV": 6.12, "polarisation_of_plasmon_and_onset": "along c", "lowest_plasmon_eV": 10.79, "interband_onset_eV": null, "reflectance_percent": {"450 nm": 72, "550 nm": 69, "633 nm": 65, "650 nm": 64}, "permittivity_at_633_nm": {"ε1": 19, "ε2": 49}, "interband_ε2": {"0.5 eV": 157, "0.75 eV": 60, "1 eV": 42, "1.25 eV": 36, "1.5 eV": 35, "2 eV": 50, "3 eV": 37, "5 eV": 9.7}, "colour_CIELAB": {"L*": 86, "a*": -2, "b*": -3, "C*": 3}, "sunlight_absorbed_by_an_opaque_piece_percent": 30, "daylight_through_a_10_nm_film_percent": 5, "width_of_hyperbolic_range_eV": 0.0, "absorption_of_a_small_sphere_in_water_um2_per_um3": {"400 to 700 nm": 5.1, "700 to 1350 nm": 3.2}, "mean_interband_ε2_from_800_to_2500_nm": 55}, "structure": {"cell": {"a": 5.428, "c": 4.277}, "sites": [["Tc", "2c", "1/3", "2/3", 0.25], ["Ru", "6h", 0.8325, 0.665, 0.25]], "relaxed_in": "r²SCAN", "starting_structure": "a calculated one from the Materials Project"}, "ground_state": {"method": "r²SCAN", "program": "dft", "energy_above_hull_meV_per_atom": 0, "magnetic_order": "none"}, "notes_on_the_results": {"notes": ["The free electrons' plasma energy is 6.48 eV (6.1 across c and 7.1 along c). The plasmon is given for light polarised along c, where the crystal conducts best. With the transitions between bands, the lowest plasmon lies at 10.79 eV, where that polarisation's ε₁ rises through zero and ε₂, with the free electrons' part, is 0.95.", "Up to 8 eV, the mean ε₂ of the transitions between bands has a local peak of 61 at 2.3 eV. For light polarised along c, the ε₂ of the transitions between bands is already over 1 at 0.3 eV, the lowest energy that is looked at, so no onset is given. A clear window, in which it stays under 1 just above the plasmon, is looked for only where the plasmon lies under 5 eV.", "At 633 nm, by axis, ε is 31 + 52i across c and −5.2 + 42i along c. Depending on the polarisation, it reflects 64% across c and 67% along c, a contrast of 3 points.", "The absorption of a small sphere of it in water has no strong, clear peak between 0.5 and 5 eV, but rises to 27 μm² per μm³ by 5 eV. The sphere's plasmon needs ε₁ near −3.5 and a small ε₂.", "From 1.25 eV to 2.39 eV, ε₁ is negative for one polarisation and positive for another. But to count as hyperbolic it has to be larger in size than ε₂ in both, and no such range is 0.05 eV wide. Within that stretch it comes nearest at 1.49 eV, where ε is 15 + 29i across c and −25 + 50i along c."]}, "run_times": {"this_property": ["r²SCAN single point with independent-particle optics (8 atoms, 640 k-points, 141 bands, k·p interpolation between the k-points): 2.0 min on 4 vCPUs (Intel Xeon)."]}}